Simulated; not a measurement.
{"fragment": "SiH3N(CH3)2", "formula": "SiC2H9N", "covered_by": "N(CH3)2*, 6 in the cell, or 3.8 a nm²", "face": "MnP-type RhSi(011)", "about": "Part of a network of reactions for the thermal atomic layer deposition of RhSi on itself. The slab was cut from the crystal at rev-vdW-DF2's lattice (a = 5.570, b = 3.107, c = 6.393 Å), and is 7.0 Å thick, with its lowest 50% of atoms held and Si outermost. In rev-vdW-DF2 it had the lowest surface energy of 38 endings of 9 low-index faces that aren't polar, each in its smallest cell, at chemical potentials midway between those of the film's equilibria with its two neighbouring solids. In rev-vdW-DF2's tests of this slab with Cl, CO and an adatom, a finer k-mesh than the energies' moved an energy of adsorption by up to 0.02 eV (1.2%), and more held layers by 0.05 eV (3.8%), where the percentages are of those energies' mean size. The film is taken to be this form of the crystal, though it may grow in another, or be amorphous.", "method": "Plane-wave PAW DFT in our DFT code. rev-vdW-DF2 made the structures and vibrations, from starts that learned potentials proposed, and r²SCAN+rVV10, optB88-vdW and RPBE are single points on those structures. optB88-vdW is close kin to rev-vdW-DF2, so their agreement shows little. RPBE has no dispersion, so it binds large fragments too weakly, to the slab and to each other. A star marks what is adsorbed. Energies are electronic, with no zero-point energy unless they say so. PET-MAD ran with D3 dispersion. The slab is Rh48Si48, with its lowest 48 atoms held, in a cell of 1.58 nm² by 27.5 Å, with a dipole correction. Its k-mesh is 2×2 shifted for structures and 2×2 shifted for energies, which are extrapolated from a Gaussian smearing of 0.2 eV. Each energy had a search for lower electronic states. rev-vdW-DF2's also tested for a magnet, and the other methods have spin only where it found one. In a bond or a structure the slab's atoms are marked (s) and the layer's (l), and z is from the slab's highest atom under the layer alone. Atoms count as bonded within 1.22 times the sum of their covalent radii plus 0.1 Å, and hollows of different stacking aren't told apart. Wavenumbers are with the slab held still, so by the reduced mass the stretch of a bond to one of its atoms is too low, by up to about half where that atom is much the lighter. The layer is held still too, so the stretch of a heavy atom's bond to one of its light atoms can be several times too low. The layer's copies are spectators, and whatever the equation names is added to them. Every structure has that same count, which stay whole on the slab but are arranged anew, and its energy is taken against the layer alone, as its own search arranged it, which needn't be the lowest way. What is added can squeeze the spectators into the rest of a small cell, which can cost more than on a wide face at this coverage. Only a metal atom that is added, bare or in a complex, may bond to spectators, and not if one of its ligands is their like. Any other bond to one counts as another species, and so as another step. Whether such a layer would form, or last at a process's temperature, isn't tested here.", "the_layer_alone_in_rev-vdW-DF2": {"copies_by_their_bonds": {"N to 1 Si": 6}}, "known_errors": ["Against 9 binding energies of H, O and small molecules on Ru, Rh and Ir, derived from measurements, the mean absolute error was 0.33 eV (29% of the mean size) in rev-vdW-DF2, 0.49 (43%) in r²SCAN+rVV10, 0.33 (29%) in optB88-vdW and 0.29 (25%) in RPBE. In rev-vdW-DF2, all of them were too strong. RPBE's error is mostly that of NH₃ and two alkanes, which it binds too weakly or not at all. In rev-vdW-DF2, 7 differences between them of over 0.2 eV (0.61 on average) were 25% off, and 100% had the right sign. So rev-vdW-DF2 missed our pass mark (0.2 eV and 25%, with differences under 50% off and 85% right in sign). Trends between faces are barely tested. No measured case had a halogen, a precursor or a large ligand, or was on Mo or a compound.", "That check is of clean faces. Among spectators only two values were checked, water's binding among O on Ru and CO's barrier to burning among O on Rh (with 0.44 of a layer, against the measured 0.5), and the mean absolute error was 0.18 eV (20% of the mean size) in rev-vdW-DF2, 0.33 (37%) in r²SCAN+rVV10, 0.18 (21%) in optB88-vdW and 0.27 (30%) in RPBE. These are too few for a pass.", "A lower arrangement may exist. A fragment that is no step's reactant has seldom had such a start.", "Of 161 random states and tops on covered faces, a search twice as long from another seed found one lower by over 0.1 eV for 29 (18%), by 1.12 eV at most, and only a higher one for 25. It found one for 1 of the 2 that had none.", "In 14 random cases with no spin in the narrower cells, VASP's r²SCAN+rVV10 gave the saddles' heights over their two ends within 0.008 eV of this program's on average (1.0% of their mean size), and 0.04 eV at worst."], "search": "The learned potential PET-MAD relaxed 56 starts, and then 48 changes to the lowest. The starts brought the free molecule down onto the layer or into a hole in it, or took its poses from the clean face, so a lower form may lie behind a barrier. Some were set aside, as it broke up (15 starts). Another learned potential relaxed the lowest again. DFT relaxed 4 of the proposed structures.", "reaction": "SiH3N(CH3)2(g) → SiH3N(CH3)2*", "its_energy_eV": {"covered": {"rev-vdW-DF2": -0.35, "r²SCAN+rVV10": -0.41, "optB88-vdW": -0.51, "RPBE": 0.6, "range": "1.11 eV, 237% of their mean size (0.16 eV without RPBE)", "signs": "differ, but only by RPBE's"}, "clean": {"rev-vdW-DF2": -1.76, "r²SCAN+rVV10": -1.98, "optB88-vdW": -1.7, "RPBE": -0.62}}, "rise_from_the_clean_face_eV": {"rev-vdW-DF2": 1.41, "r²SCAN+rVV10": 1.57, "optB88-vdW": 1.19, "RPBE": 1.22, "range": "0.38 eV, 28% of their mean size (0.38 eV without RPBE)", "signs": "agree"}, "in_rev-vdW-DF2": {"bonded": "it lies clear of the slab", "bonded_on_the_clean_face": "N to 1 Si; Si to 1 Rh and 1 Si; H to 1 Rh", "bonds_to_the_slab_Å": "none, and the nearest contact is 3.05 Å", "own_bonds_Å": {"C1–N5": 1.46, "N5–C6": 1.46, "N5–Si10": 1.73, "Si10–H11": 1.5, "Si10–H12": 1.49, "Si10–H13": 1.49}, "bader_charge_e": -0.01, "bader_charges_e": {"C1": 0.35, "N5": -1.45, "C6": 0.34, "Si10": 2.76}, "work_function_eV": {"the_layer_alone": 3.89, "with_it": 3.93}, "wavenumbers_cm-1": "32 41 58 77 89 136 178 197 242 268 317 368 652 669 698 894 934 955 982 1048 1080 1126 1166 1262 1389 1416 1420 1431 1449 1467 2085 2148 2162 2859 2865 2916 2926 2991 3006", "to_the_nearest_spectators_Å": ["H7–H(l) 2.29", "H9–H(l) 2.32", "H8–H(l) 2.34"], "structure_Å": "C1 0.00 0.00 4.97; H2 0.34 -0.11 6.01; H3 -0.99 0.51 4.98; H4 -0.16 -1.01 4.55; N5 1.00 0.72 4.18; C6 0.68 0.77 2.76; H7 0.60 -0.24 2.34; H8 -0.27 1.30 2.55; H9 1.47 1.30 2.21; Si10 1.91 1.96 4.96; H11 1.09 3.13 5.45; H12 2.57 1.37 6.16; H13 2.91 2.48 3.99; H(l) 1.37 -2.21 3.23; H(l) 0.63 3.45 1.96; H(l) -2.59 1.05 2.65"}, "notes": ["SiH3N(CH3)2* is bound differently on the clean face (N to 1 Si; Si to 1 Rh and 1 Si; H to 1 Rh), so the two faces' values are of unlike states."], "doubts": ["Some of these results are doubtful; see the notes after them."], "notes_on_the_results": {"doubts": ["In rev-vdW-DF2 2 of 4 starts of SiH3N(CH3)2* didn't stay as they were. The lowest of those became SiH2N(CH3)2* + H*, 0.61 eV below the given state, which may be short-lived.", "On PET-MAD 15 of 56 starts of SiH3N(CH3)2* broke up, so it may split where it reaches the slab, as most of those starts put it in a ready hole in the layer. Its state is only the lowest that stayed whole.", "In rev-vdW-DF2 1 of 5 starts of SiH3N(CH3)2* on the clean face didn't stay as they were. The lowest of those became SiH2N(CH3)2* + H*, 0.16 eV below the given state, which may be short-lived.", "On PET-MAD 15 of 112 starts of SiH3N(CH3)2* on the clean face broke up, so it may split as it lands. Its state is only the lowest that stayed whole."]}, "run_times": ["a search for a fragment's layers with the learned potential PET-MAD (186 atoms): 5,794 s on 16 vCPUs (AMD EPYC).", "anneals by molecular dynamics, and relaxations with a learned potential, and not DFT (150 atoms): 97 s on one shared H100.", "relaxations with a learned potential, and not DFT, 2 runs (150 to 163 atoms): 2 to 3 s each on one shared H100.", "rev-vdW-DF2 relaxation of a slab in our DFT code, 9 runs (150 to 163 atoms): 252 to 544 s each on 16 vCPUs (AMD EPYC, Intel Xeon).", "rev-vdW-DF2 single point on a slab in our DFT code, with a search for lower electronic states, 4 runs (150 to 163 atoms): 54 to 847 s each on 16 vCPUs (AMD EPYC, Intel Xeon).", "a search for a fragment's poses with the learned potential PET-MAD (109 atoms): 950 s on 16 vCPUs (AMD EPYC).", "a search for a fragment's poses among spectators with the learned potential PET-MAD (163 atoms): 1,172 s on 16 vCPUs (AMD EPYC).", "r²SCAN+rVV10 single point on a slab in our DFT code, with a search for lower electronic states, 2 runs (150 to 163 atoms): 177 to 188 s each on 16 vCPUs (AMD EPYC).", "optB88-vdW single point on a slab in our DFT code, with a search for lower electronic states, 2 runs (150 to 163 atoms): 50 to 58 s each on 16 vCPUs (AMD EPYC).", "RPBE single point on a slab in our DFT code, with a search for lower electronic states, 2 runs (150 to 163 atoms): 35 to 40 s each on 16 vCPUs (AMD EPYC).", "rev-vdW-DF2 force constants of an adsorbate by finite differences in our DFT code, 3 runs (163 atoms): 945 to 1,963 s each on 16 vCPUs (AMD EPYC, Intel Xeon)."]}